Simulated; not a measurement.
{"subject": "Diffusion of Pd in place of Rh, with one Rh vacancy, along the Σ5 (310)[001] symmetric tilt boundary of RhAl (CsCl type)", "series": ["Vacancies, alone or with a guest, diffusing along the Σ5 (310)[001] symmetric tilt boundary of RhAl (CsCl type), in which the moving element changes", "Diffusion of Pd in place of Rh, with one Rh vacancy, along grain boundaries of RhAl (CsCl type), in which the boundary changes"], "method": "Plane-wave PAW r²SCAN, at a cutoff of 450 eV, with no spin–orbit coupling, zero-point energy, tunnelling or entropy. The periodic cell has 156 sites and one defect, 8.9 Å from its images. Its size is fixed, as are the atoms at its second boundary, 12.7 Å away. The perfect crystal's cell has 128 sites, and meshes that are about as dense. A learned potential proposed the defect's forms and the hops between them, some of several atoms at once, within about 4.5 Å of the boundary. An optimiser of ours then relaxed on r²SCAN's forces the forms that might be lowest, and the forms and saddles of the lowest routes, aiming at 0.03 eV/Å, on 5 k-points and with a Gaussian smearing of 0.25 eV. Those runs had no spin. It passed by those of the host's hops that the potential, corrected by the case's DFT results, put about 0.3 eV or more under their route's top. Hops in which atoms pass from site to site in a ring round the cell, or that take an antisite about half its width from the rest of the defect, were left out. Each relaxed hop was traced from end to end, in steps that move no atom by more than about 1 Å, so a short one may have no points but its ends and its top. No frequencies were calculated. Each energy is a single point on 27 k-points, with a search for lower electronic states, extrapolated from a smearing of 0.15 eV. There the program solves a few k-points and interpolates to the rest, and the search's trials take a coarser mesh. The other methods are such single points on r²SCAN's deciding structures, on 27 k-points, scaled to their own volume of RhAl: PBEsol (360 eV, lengths × 0.9977) and RPBE (360 eV, lengths × 1.0142). Lengths, charges and moments are r²SCAN's. A route is a chain of hops that carries Pd on without end, at least partly along the named direction, and its migration barrier is its highest point over that defect's lowest form. A guest and its vacancy or extra atom travel together, within about half the cell's width, so routes on which they part are left out. Of the host's atoms only Rh was sent from site to site, so forms and routes with antisites weren't sought, though any that turned up count. They could raise or lower the barrier. Each migration barrier counts from the lowest state in its own cell, so where the boundary binds the mover it can have a higher one than the crystal and still carry more.", "known_errors": "In random cases without a gap, a second search, twice as hard and on another potential, changed the easiest direction's value by 0.03 eV on average (2% of the mean value), and by over 0.1 eV in 4 of 32, and the other direction's by 0.02 eV on average (1% of the mean value), and by over 0.1 eV in 3 of 32. In tests, mostly of metals' grain boundaries, a new search in a cell of about twice the area changed the easiest direction's value by 0.15 eV on average (8% of the mean value), and by over 0.1 eV in 7 of 12, and the other direction's by 0.13 eV on average (6% of the mean value), and by over 0.1 eV in 3 of 11. One ordered boundary or interface at 0 K isn't a real one, which is more disordered and has many routes. ", "lab_check": "Too few measurements could be compared to pass or fail our migration barriers in conducting compounds. The mean error of r²SCAN was 1.56 eV for 3 loosely measured activation energies of guests in films of TiN (205% of their size, with all of ours too high). Such measurements disagree widely, and a film may have open gaps between its grains.", "clean_boundary": {"method": "r²SCAN", "crystal": "CsCl type", "sigma": 5, "disorientation_deg": 36.87, "energy_J_m2": 1.503, "excess_volume_A": 0.47, "work_of_separation_J_m2": 3.5, "roomiest_hole_radius_A": 2.24, "roomiest_hole_radius_in_the_bulk_A": 1.67, "repeat_in_coincidence_cells": 1, "found_by": "A search of 1,000 trials on interatomic potentials, ranked by the learned PET-MAD, varied the grains' slide, the boundary's number of atoms and its repeat, at the crystal's composition. r²SCAN relaxed the lowest candidates, and this is the lowest of those that ended soundly, or the simplest that ties with it."}, "in_the_perfect_crystal": [{"defect": "Pd in place of Rh, with one Rh vacancy", "searched": {"PET-MAD": {"starts": 20, "forms": 4, "paths": 12}, "r²SCAN": {"forms": 4, "paths": 2}}, "forms": [{"form": "A", "Pd": {"neighbours_A": {"Al": [2.58, 2.58, 2.58, 2.59, 2.6, 2.6, 2.6, 2.6], "Rh": [2.94, 2.96, 2.96, 2.96, 2.96]}, "next_atom_beyond_those_A": 4.19, "Voronoi_volume_A3": 13.5, "from_the_nearest_Rh_site_A": 0.03, "Bader_charge_e": -2.08}, "emptiest_Rh_site_before_it_was_emptied": {"neighbours_A": {"Al": [2.58, 2.58, 2.58, 2.58, 2.58, 2.58, 2.58, 2.58], "Rh": [2.98, 2.98, 2.98, 2.98, 2.98, 2.98]}, "next_atom_beyond_those_A": 4.21, "Voronoi_volume_A3": 13.2}, "nearest_atom_to_that_site_now_A": 2.47, "Pd_to_that_A": 3.01, "over_the_lowest_form_eV": {"r²SCAN": 0.0}}, {"form": "B", "Pd": {"neighbours_A": {"Al": [2.61, 2.61, 2.61, 2.61, 2.61, 2.61, 2.64, 2.64], "Rh": [2.96, 2.96, 2.96, 2.96, 2.98, 2.98]}, "next_atom_beyond_those_A": 4.2, "Voronoi_volume_A3": 13.6, "from_the_nearest_Rh_site_A": 0.01, "Bader_charge_e": -1.64}, "emptiest_Rh_site_before_it_was_emptied": {"neighbours_A": {"Al": [2.58, 2.58, 2.58, 2.58, 2.58, 2.58, 2.58, 2.58], "Rh": [2.98, 2.98, 2.98, 2.98, 2.98, 2.98]}, "next_atom_beyond_those_A": 4.21, "Voronoi_volume_A3": 13.2}, "nearest_atom_to_that_site_now_A": 2.44, "Pd_to_that_A": 4.2, "over_the_lowest_form_eV": {"r²SCAN": 0.1}}], "main_hops": [{"hop": 1, "between_forms": ["A", "A"], "atoms_that_move_A": [["Pd", 3.03]], "Pd_at_the_top": {"neighbours_A": {"Al": [2.34, 2.34, 2.34, 2.34]}, "next_atom_beyond_those_A": 3.33, "Voronoi_volume_A3": 17.0, "Bader_charge_e": -1.41}, "top_over_its_two_ends_eV": {"r²SCAN": [2.88, 2.88]}, "top_over_the_lowest_form_eV": {"r²SCAN": 2.88}}, {"hop": 2, "between_forms": ["A", "B"], "atoms_that_move_A": [["Rh", 3.04]], "Rh_at_the_top": {"neighbours_A": {"Al": [2.32, 2.32, 2.32, 2.33]}, "next_atom_beyond_those_A": 3.31, "Voronoi_volume_A3": 16.8, "Bader_charge_e": -1.73}, "top_over_its_two_ends_eV": {"r²SCAN": [3.63, 3.53]}, "top_over_the_lowest_form_eV": {"r²SCAN": 3.63}}], "lowest_route_in_any_direction": {"hops_in_a_repeat": 5, "repeat_A": 2.98, "highest_hop": 2, "migration_barrier_eV": {"r²SCAN": 3.63, "PBEsol": 3.57, "RPBE": 3.18}}}], "at_the_boundary": [{"defect": "Pd in place of Rh, with one Rh vacancy", "searched": {"PET-MAD": {"starts": 91, "forms": 77, "paths": 226}, "r²SCAN": {"forms": 13, "paths": 7, "further_tops_looked_at": 7}}, "forms": [{"form": "A", "Pd": {"height_A": 1.31, "neighbours_A": {"Al": [2.47, 2.49, 2.51, 2.53, 2.75, 2.78], "Rh": [2.59, 2.84, 2.89, 3.0]}, "next_atom_beyond_those_A": 3.26, "Voronoi_volume_A3": 15.0, "from_the_nearest_Rh_site_A": 0.05}, "emptiest_Rh_site_before_it_was_emptied": {"height_A": 1.29, "neighbours_A": {"Al": [2.47, 2.47, 2.51, 2.51, 2.69, 2.69], "Rh": [2.59, 2.89, 2.92, 2.98, 2.98]}, "next_atom_beyond_those_A": 3.3, "Voronoi_volume_A3": 14.3}, "nearest_atom_to_that_site_now_A": 2.36, "Pd_to_that_A": 2.96, "over_the_lowest_form_eV": {"r²SCAN": 0.0}}, {"form": "B", "Pd": {"height_A": 1.05, "neighbours_A": {"Al": [2.59, 2.59, 2.6, 2.61, 2.65, 2.66], "Rh": [2.94, 2.96, 2.97, 3.09, 3.22]}, "next_atom_beyond_those_A": 3.77, "Voronoi_volume_A3": 17.4, "from_the_nearest_Rh_site_A": 0.25}, "emptiest_Rh_site_before_it_was_emptied": {"height_A": 1.29, "neighbours_A": {"Al": [2.47, 2.47, 2.51, 2.51, 2.69, 2.69], "Rh": [2.59, 2.89, 2.92, 2.98, 2.98]}, "next_atom_beyond_those_A": 3.3, "Voronoi_volume_A3": 14.3}, "nearest_atom_to_that_site_now_A": 2.34, "Pd_to_that_A": 2.34, "over_the_lowest_form_eV": {"r²SCAN": 0.01}}, {"form": "C", "Pd": {"height_A": 1.28, "neighbours_A": {"Al": [2.49, 2.51, 2.52, 2.53, 2.76, 2.77], "Rh": [2.59, 2.88, 2.9, 2.96, 2.97]}, "next_atom_beyond_those_A": 3.26, "Voronoi_volume_A3": 14.6, "from_the_nearest_Rh_site_A": 0.04}, "emptiest_Rh_site_before_it_was_emptied": {"height_A": 1.29, "neighbours_A": {"Al": [2.47, 2.47, 2.51, 2.51, 2.69, 2.69], "Rh": [2.59, 2.89, 2.92, 2.98, 2.98]}, "next_atom_beyond_those_A": 3.3, "Voronoi_volume_A3": 14.3}, "nearest_atom_to_that_site_now_A": 2.37, "Pd_to_that_A": 3.94, "over_the_lowest_form_eV": {"r²SCAN": 0.12}}, {"form": "D", "Pd": {"height_A": 2.05, "neighbours_A": {"Al": [2.5, 2.56, 2.6, 2.61, 2.62, 2.66, 2.76, 2.78], "Rh": [2.86, 2.99, 3.01, 3.04]}, "next_atom_beyond_those_A": 4.04, "Voronoi_volume_A3": 14.6, "from_the_nearest_Rh_site_A": 0.04}, "emptiest_Rh_site_before_it_was_emptied": {"height_A": 2.08, "neighbours_A": {"Al": [2.53, 2.53, 2.57, 2.57, 2.61, 2.61, 2.73, 2.73], "Rh": [2.89, 2.98, 2.98, 3.02, 3.04]}, "next_atom_beyond_those_A": 4.15, "Voronoi_volume_A3": 13.9}, "nearest_atom_to_that_site_now_A": 2.5, "Pd_to_that_A": 2.96, "over_the_lowest_form_eV": {"r²SCAN": 0.86}}, {"form": "E", "Pd": {"height_A": 0.03, "neighbours_A": {"Al": [2.67, 2.67, 2.68, 2.68, 2.71, 2.72, 2.72, 2.72], "Rh": [2.96, 2.97, 3.11, 3.18, 3.26, 3.27]}, "next_atom_beyond_those_A": 4.17, "Voronoi_volume_A3": 15.5, "from_the_nearest_Rh_site_A": 0.03}, "emptiest_Rh_site_before_it_was_emptied": {"height_A": 2.08, "neighbours_A": {"Al": [2.53, 2.53, 2.57, 2.57, 2.61, 2.61, 2.73, 2.73], "Rh": [2.89, 2.98, 2.98, 3.02, 3.04]}, "next_atom_beyond_those_A": 4.15, "Voronoi_volume_A3": 13.9}, "nearest_atom_to_that_site_now_A": 2.48, "Pd_to_that_A": 4.16, "over_the_lowest_form_eV": {"r²SCAN": 0.97}}, {"form": "F", "Pd": {"height_A": 2.06, "neighbours_A": {"Al": [2.57, 2.6, 2.61, 2.62, 2.63, 2.64, 2.79, 2.79], "Rh": [2.88, 2.95, 2.97, 3.04, 3.05]}, "next_atom_beyond_those_A": 4.12, "Voronoi_volume_A3": 14.5, "from_the_nearest_Rh_site_A": 0.02}, "emptiest_Rh_site_before_it_was_emptied": {"height_A": 0.0, "neighbours_A": {"Al": [2.62, 2.62, 2.62, 2.62, 2.69, 2.69, 2.69, 2.69], "Rh": [2.98, 2.98, 3.15, 3.15, 3.3, 3.3]}, "next_atom_beyond_those_A": 4.16, "Voronoi_volume_A3": 15.0}, "nearest_atom_to_that_site_now_A": 2.54, "Pd_to_that_A": 5.11, "over_the_lowest_form_eV": {"r²SCAN": 1.25}}, {"form": "G", "Pd": {"height_A": 2.0, "neighbours_A": {"Al": [2.53, 2.53, 2.63, 2.63, 2.7, 2.7, 2.76, 2.76], "Rh": [2.9, 2.97, 2.97, 2.99, 3.12]}, "next_atom_beyond_those_A": 4.03, "Voronoi_volume_A3": 14.6, "from_the_nearest_Rh_site_A": 0.11}, "emptiest_Rh_site_before_it_was_emptied": {"height_A": 0.0, "neighbours_A": {"Al": [2.62, 2.62, 2.62, 2.62, 2.69, 2.69, 2.69, 2.69], "Rh": [2.98, 2.98, 3.15, 3.15, 3.3, 3.3]}, "next_atom_beyond_those_A": 4.16, "Voronoi_volume_A3": 15.0}, "nearest_atom_to_that_site_now_A": 2.59, "Pd_to_that_A": 4.06, "over_the_lowest_form_eV": {"r²SCAN": 1.27}}], "main_hops": [{"hop": 1, "between_forms": ["A", "A"], "atoms_that_move_A": [["Pd", 2.94]], "Pd_at_the_top": {"height_A": 1.13, "neighbours_A": {"Al": [2.31, 2.32, 2.47], "Rh": [2.76, 2.76]}, "next_atom_beyond_those_A": 3.25, "Voronoi_volume_A3": 17.9}, "top_over_its_two_ends_eV": {"r²SCAN": [1.43, 1.43]}, "top_over_the_lowest_form_eV": {"r²SCAN": 1.43}}, {"hop": 2, "between_forms": ["B", "C"], "atoms_that_move_A": [["Rh", 2.95]], "Rh_at_the_top": {"height_A": 1.16, "neighbours_A": {"Al": [2.28, 2.31, 2.44], "Pd": [2.75], "Rh": [2.77]}, "next_atom_beyond_those_A": 3.19, "Voronoi_volume_A3": 17.7}, "top_over_its_two_ends_eV": {"r²SCAN": [1.97, 1.86]}, "top_over_the_lowest_form_eV": {"r²SCAN": 1.98}}, {"hop": 3, "between_forms": ["E", "G"], "atoms_that_move_A": [["Pd", 4.06]], "Pd_at_the_top": {"height_A": 0.11, "neighbours_A": {"Al": [2.25, 2.25, 2.31, 2.31]}, "next_atom_beyond_those_A": 2.77, "Voronoi_volume_A3": 16.5}, "top_over_its_two_ends_eV": {"r²SCAN": [3.13, 2.83]}, "top_over_the_lowest_form_eV": {"r²SCAN": 4.1}}, {"hop": 4, "between_forms": ["D", "F"], "atoms_that_move_A": [["Rh", 3.96]], "Rh_at_the_top": {"height_A": 0.07, "neighbours_A": {"Al": [2.23, 2.23, 2.28, 2.28]}, "next_atom_beyond_those_A": 2.79, "Voronoi_volume_A3": 16.1}, "top_over_its_two_ends_eV": {"r²SCAN": [3.52, 3.13]}, "top_over_the_lowest_form_eV": {"r²SCAN": 4.38}}], "lowest_route_along_[001]": {"hops_in_a_repeat": 5, "repeat_A": {"[001]": 2.98, "[1-30]": 0.0}, "highest_hop": 2, "migration_barrier_eV": {"r²SCAN": 1.98, "PBEsol": 1.95, "RPBE": 1.74}}, "lowest_route_along_[1-30]": {"hops_in_a_repeat": 14, "repeat_A": {"[001]": 2.98, "[1-30]": 9.42}, "highest_hop": 4, "migration_barrier_eV": {"r²SCAN": 4.38, "PBEsol": 4.44, "RPBE": 4.03}}}], "result": {"in the perfect crystal": {"migration_barrier_eV": {"r²SCAN": 3.63, "PBEsol": 3.57, "RPBE": 3.18}}, "along [001]": {"migration_barrier_eV": {"r²SCAN": 1.98, "PBEsol": 1.95, "RPBE": 1.74}}, "along [1-30]": {"migration_barrier_eV": {"r²SCAN": 4.38, "PBEsol": 4.44, "RPBE": 4.03}}, "segregation_energy_eV_negative_if_bound": {"r²SCAN": -0.93, "PBEsol": -0.89, "RPBE": -0.87}, "easiest_top_over_the_lowest_state_in_the_perfect_crystal_eV": {"r²SCAN": 1.05, "PBEsol": 1.06, "RPBE": 0.87}, "easiest_direction_less_the_perfect_crystal_eV": {"r²SCAN": -1.65, "PBEsol": -1.62, "RPBE": -1.44}, "agreement": "The methods agree on the sign. In r²SCAN, PBEsol and RPBE the migration barrier is lower along the boundary. They span 0.21 eV, or 13% of the largest.", "with_the_segregation_energy_counted": {"about": "That difference plus the segregation energy is the change in the activation energy of the flux that this defect carries, while it's dilute and in equilibrium with the perfect crystal. A strongly bound one soon fills its sites, and then gains less. Another defect may carry more.", "easiest_direction_less_the_perfect_crystal_eV": {"r²SCAN": -2.58, "PBEsol": -2.51, "RPBE": -2.31}, "agreement": "The methods agree on the sign. In r²SCAN, PBEsol and RPBE that flux has a lower activation energy along the boundary. They span 0.27 eV, or 10% of the largest."}, "log10_rates": {"about": "The common logarithm of (kT/h) exp(−E/kT), per second, with that migration barrier as E. The prefactor is assumed, and entropies and correlation are left out, so it may be off by a few powers of ten. It's for a defect that is already there.", "at_100_C": {"easiest direction": {"r²SCAN": -13.9, "PBEsol": -13.4, "RPBE": -10.6, "spread": 3.3}, "perfect crystal": {"r²SCAN": -36.1, "PBEsol": -35.3, "RPBE": -30.1, "spread": 6.0}}, "at_400_C": {"easiest direction": {"r²SCAN": -1.7, "PBEsol": -1.5, "RPBE": 0.1, "spread": 1.8}, "perfect crystal": {"r²SCAN": -14.0, "PBEsol": -13.6, "RPBE": -10.7, "spread": 3.3}}}}, "structures": {"of": "Pd in place of Rh, with one Rh vacancy, at the boundary, relaxed in r²SCAN", "cell_A": [[8.9356, 0.0, 0.0], [0.0, 9.419, 0.0], [0.0, 0.0, 25.4271]], "boundary_at_z_A": 12.71, "symbols": "Al Al Al Al Al Al Al Al Al Al Al Al Al Al Al Rh Rh Rh Rh Rh Rh Rh Rh Rh Al Al Al Al Al Al Al Al Al Al Al Al Al Al Al Al Al Al Al Al Al Al Al Al Al Al Al Al Al Al Al Al Al Al Al Al Al Al Al Al Al Al Al Al Al Al Al Al Al Al Al Al Al Al Al Al Al Al Al Al Al Al Al Rh Rh Rh Rh Rh Rh Rh Rh Rh Rh Rh Rh Rh Rh Rh Rh Rh Rh Rh Rh Rh Rh Rh Rh Rh Rh Rh Rh Rh Rh Rh Rh Rh Rh Rh Rh Rh Rh Rh Rh Rh Rh Rh Rh Rh Rh Rh Rh Rh Rh Rh Rh Rh Rh Rh Rh Rh Rh Rh Rh Rh Rh Rh Rh Rh Rh Rh Pd", "lowest_form_A": [[1.49, 8.92, 0.0], [1.49, 6.07, 1.3], [1.49, 3.24, 1.94], [1.49, 3.24, 23.49], [1.49, 6.07, 24.12], [4.47, 8.92, 0.0], [4.47, 6.07, 1.3], [4.47, 3.24, 1.94], [4.47, 3.24, 23.49], [4.47, 6.07, 24.12], [7.45, 8.92, 0.0], [7.45, 6.07, 1.3], [7.45, 3.24, 1.94], [7.45, 3.24, 23.49], [7.45, 6.07, 24.12], [0.0, 4.36, 0.0], [0.0, 1.32, 1.29], [0.0, 1.32, 24.13], [2.98, 4.36, 0.0], [2.98, 1.32, 1.29], [2.98, 1.32, 24.13], [5.96, 4.36, 0.0], [5.96, 1.32, 1.29], [5.96, 1.32, 24.13], [1.49, 0.45, 3.06], [1.49, 7.06, 3.98], [1.49, 4.2, 4.96], [1.49, 1.41, 5.89], [1.49, 8.0, 6.86], [1.49, 5.21, 7.78], [1.49, 2.36, 8.75], [1.55, 8.97, 9.7], [1.54, 6.17, 10.81], [1.48, 3.33, 11.41], [1.51, 0.53, 12.72], [1.47, 3.35, 14.02], [1.5, 6.19, 14.61], [1.52, 8.96, 15.71], [1.49, 2.36, 16.68], [1.49, 5.22, 17.65], [1.49, 8.0, 18.57], [1.49, 1.42, 19.54], [1.49, 4.21, 20.47], [1.49, 7.06, 21.45], [1.49, 0.45, 22.36], [4.47, 0.45, 3.06], [4.47, 7.06, 3.98], [4.47, 4.2, 4.96], [4.47, 1.41, 5.88], [4.46, 7.99, 6.86], [4.46, 5.21, 7.77], [4.47, 2.35, 8.75], [4.42, 8.94, 9.75], [4.43, 6.22, 10.83], [4.47, 3.34, 11.41], [4.45, 0.5, 12.7], [4.49, 3.35, 14.02], [4.46, 6.19, 14.62], [4.44, 8.96, 15.71], [4.47, 2.36, 16.68], [4.47, 5.22, 17.65], [4.47, 8.0, 18.57], [4.47, 1.42, 19.54], [4.47, 4.21, 20.47], [4.47, 7.06, 21.45], [4.47, 0.45, 22.36], [7.45, 0.45, 3.06], [7.45, 7.06, 3.98], [7.45, 4.2, 4.96], [7.44, 1.41, 5.89], [7.44, 8.0, 6.86], [7.44, 5.21, 7.78], [7.44, 2.35, 8.76], [7.42, 8.97, 9.64], [7.42, 6.14, 10.76], [7.45, 3.33, 11.41], [7.44, 0.54, 12.75], [7.45, 3.36, 14.02], [7.45, 6.19, 14.64], [7.45, 8.97, 15.76], [7.45, 2.37, 16.68], [7.45, 5.22, 17.65], [7.45, 8.0, 18.57], [7.45, 1.42, 19.54], [7.45, 4.21, 20.47], [7.45, 7.06, 21.45], [7.45, 0.45, 22.36], [0.0, 7.96, 2.08], [-0.0, 5.1, 3.07], [0.0, 2.35, 4.03], [-0.0, 8.93, 4.97], [0.0, 6.11, 5.88], [-0.0, 3.3, 6.87], [0.0, 0.47, 7.78], [0.01, 7.07, 8.73], [0.0, 4.31, 9.66], [0.0, 1.42, 10.65], [0.0, 5.06, 12.7], [0.01, 8.11, 13.99], [-0.0, 1.47, 14.8], [0.0, 4.32, 15.77], [0.01, 7.07, 16.72], [0.01, 0.48, 17.65], [0.0, 3.31, 18.57], [0.0, 6.12, 19.56], [0.0, 8.94, 20.46], [0.0, 2.35, 21.4], [0.0, 5.11, 22.36], [0.0, 7.96, 23.34], [2.98, 7.96, 2.08], [2.98, 5.1, 3.06], [2.98, 2.35, 4.03], [2.98, 8.93, 4.97], [2.98, 6.11, 5.87], [2.98, 3.3, 6.87], [2.98, 0.47, 7.78], [2.98, 7.07, 8.76], [2.98, 4.34, 9.67], [2.98, 1.44, 10.63], [2.98, 5.02, 12.71], [2.98, 8.12, 13.84], [2.98, 1.46, 14.77], [2.98, 4.31, 15.75], [2.98, 7.06, 16.69], [2.98, 0.48, 17.65], [2.98, 3.31, 18.56], [2.98, 6.12, 19.56], [2.98, 8.94, 20.46], [2.98, 2.35, 21.4], [2.98, 5.11, 22.37], [2.98, 7.96, 23.34], [5.96, 7.96, 2.08], [5.96, 5.1, 3.06], [5.96, 2.35, 4.03], [5.96, 8.93, 4.97], [5.96, 6.11, 5.88], [5.96, 3.3, 6.86], [5.95, 0.48, 7.77], [5.94, 7.06, 8.72], [5.95, 4.29, 9.66], [5.95, 1.43, 10.66], [5.96, 8.07, 11.42], [5.96, 5.08, 12.7], [5.96, 8.1, 13.98], [5.96, 1.46, 14.8], [5.96, 4.32, 15.77], [5.95, 7.07, 16.72], [5.95, 0.48, 17.65], [5.96, 3.31, 18.57], [5.96, 6.12, 19.56], [5.96, 8.94, 20.46], [5.96, 2.35, 21.4], [5.96, 5.11, 22.36], [5.96, 7.96, 23.34], [0.02, 8.05, 11.4]], "top_of_the_easiest_route_A": [[1.49, 8.92, 0.0], [1.49, 6.07, 1.3], [1.49, 3.24, 1.94], [1.49, 3.24, 23.49], [1.49, 6.07, 24.12], [4.47, 8.92, 0.0], [4.47, 6.07, 1.3], [4.47, 3.24, 1.94], [4.47, 3.24, 23.49], [4.47, 6.07, 24.12], [7.45, 8.92, 0.0], [7.45, 6.07, 1.3], [7.45, 3.24, 1.94], [7.45, 3.24, 23.49], [7.45, 6.07, 24.12], [0.0, 4.36, 0.0], [0.0, 1.32, 1.29], [0.0, 1.32, 24.13], [2.98, 4.36, 0.0], [2.98, 1.32, 1.29], [2.98, 1.32, 24.13], [5.96, 4.36, 0.0], [5.96, 1.32, 1.29], [5.96, 1.32, 24.13], [1.49, 0.45, 3.06], [1.49, 7.07, 3.98], [1.48, 4.22, 4.95], [1.48, 1.43, 5.88], [1.48, 8.02, 6.86], [1.48, 5.24, 7.78], [1.48, 2.38, 8.73], [1.5, 8.98, 9.71], [1.5, 6.18, 10.82], [1.48, 3.38, 11.39], [1.5, 0.76, 12.6], [1.5, 3.29, 14.01], [1.5, 5.95, 14.75], [1.5, 9.04, 15.95], [1.5, 2.34, 16.69], [1.5, 5.18, 17.66], [1.5, 7.97, 18.59], [1.49, 1.4, 19.56], [1.49, 4.19, 20.47], [1.49, 7.05, 21.45], [1.49, 0.44, 22.37], [4.47, 0.45, 3.06], [4.46, 7.07, 3.98], [4.46, 4.22, 4.95], [4.46, 1.43, 5.88], [4.46, 8.02, 6.85], [4.46, 5.24, 7.77], [4.47, 2.38, 8.73], [4.44, 8.99, 9.69], [4.45, 6.21, 10.82], [4.47, 3.38, 11.41], [4.44, 0.52, 12.7], [4.48, 3.3, 14.01], [4.43, 6.19, 14.62], [4.43, 8.91, 15.69], [4.49, 2.31, 16.67], [4.48, 5.2, 17.65], [4.48, 7.97, 18.56], [4.49, 1.4, 19.56], [4.47, 4.19, 20.47], [4.47, 7.05, 21.45], [4.47, 0.44, 22.37], [7.44, 0.45, 3.06], [7.44, 7.07, 3.98], [7.44, 4.22, 4.95], [7.44, 1.43, 5.88], [7.44, 8.02, 6.86], [7.44, 5.24, 7.77], [7.44, 2.39, 8.73], [7.44, 9.0, 9.66], [7.42, 6.18, 10.79], [7.43, 3.38, 11.41], [7.43, 0.57, 12.7], [7.44, 3.31, 14.01], [7.5, 6.18, 14.63], [7.51, 8.91, 15.68], [7.44, 2.31, 16.67], [7.45, 5.2, 17.65], [7.45, 7.97, 18.56], [7.44, 1.4, 19.56], [7.45, 4.19, 20.47], [7.45, 7.05, 21.45], [7.45, 0.44, 22.37], [-0.0, 7.97, 2.08], [-0.0, 5.11, 3.06], [-0.0, 2.36, 4.03], [-0.0, 8.95, 4.97], [-0.0, 6.13, 5.88], [-0.0, 3.32, 6.86], [-0.0, 0.5, 7.78], [-0.0, 7.1, 8.75], [-0.01, 4.35, 9.66], [-0.02, 1.48, 10.62], [0.0, 5.03, 12.73], [0.01, 1.38, 14.76], [-0.01, 4.26, 15.78], [0.02, 7.05, 16.65], [-0.02, 0.47, 17.68], [-0.0, 3.28, 18.57], [0.0, 6.1, 19.55], [0.0, 8.92, 20.46], [0.0, 2.34, 21.4], [0.0, 5.1, 22.36], [0.0, 7.96, 23.34], [2.98, 7.97, 2.08], [2.98, 5.11, 3.07], [2.98, 2.36, 4.02], [2.97, 8.95, 4.97], [2.97, 6.13, 5.88], [2.97, 3.32, 6.85], [2.97, 0.5, 7.77], [2.97, 7.09, 8.74], [2.98, 4.34, 9.66], [2.98, 1.49, 10.61], [2.95, 8.12, 11.55], [2.97, 5.04, 12.74], [1.44, 8.09, 13.87], [2.98, 1.37, 14.77], [3.0, 4.26, 15.78], [2.98, 7.05, 16.66], [3.01, 0.46, 17.69], [2.99, 3.28, 18.57], [2.98, 6.1, 19.56], [2.99, 8.92, 20.46], [2.98, 2.34, 21.4], [2.98, 5.1, 22.37], [2.98, 7.96, 23.34], [5.96, 7.97, 2.08], [5.96, 5.11, 3.06], [5.96, 2.36, 4.02], [5.95, 8.95, 4.96], [5.95, 6.13, 5.87], [5.95, 3.32, 6.85], [5.95, 0.5, 7.77], [5.95, 7.09, 8.71], [5.95, 4.34, 9.65], [5.95, 1.48, 10.63], [5.95, 8.13, 11.44], [5.96, 5.1, 12.75], [5.97, 8.04, 13.99], [5.96, 1.38, 14.76], [5.96, 4.27, 15.77], [5.97, 7.04, 16.69], [5.96, 0.45, 17.64], [5.96, 3.28, 18.56], [5.96, 6.1, 19.55], [5.96, 8.92, 20.46], [5.96, 2.34, 21.4], [5.96, 5.1, 22.36], [5.96, 7.96, 23.34], [-0.04, 8.1, 11.56]]}, "run_times": ["search for forms and paths on the learned potential PET-MAD (155 atoms): 1,067 s on 16 vCPUs (Intel Xeon 6975P-C).", "r²SCAN relaxations of forms, paths and saddles in the DFT code, 8 runs (155 atoms): 22 to 86 s each on one H100.", "force constants on the learned potential PET-MAD, from which DFT's optimiser starts, 7 runs (155 atoms): 54 to 265 s each on 8 vCPUs (AMD EPYC 9755).", "search for forms and paths on the learned potential PET-MAD, 8 runs (127 to 155 atoms): 1 to 199 s each on 8 vCPUs (AMD EPYC 9755).", "r²SCAN single point, with a search for lower electronic states, in the DFT code, 15 runs (127 to 155 atoms): 31 to 43 s each on one H100.", "PBEsol stresses of the perfect crystal, for its lattice, in the DFT code (2 atoms): 10 s on 16 vCPUs (AMD EPYC).", "PBEsol single point, with a search for lower electronic states, in the DFT code, 6 runs (127 to 155 atoms): 17 to 34 s each on one H100.", "RPBE stresses of the perfect crystal, for its lattice, in the DFT code (2 atoms): 8 s on 16 vCPUs (AMD EPYC).", "RPBE single point, with a search for lower electronic states, in the DFT code, 6 runs (127 to 155 atoms): 19 to 30 s each on one H100.", "r²SCAN single point, with a search for lower electronic states, in the DFT code (156 atoms): 38 s on one H200.", "PBEsol single point, with a search for lower electronic states, in the DFT code (156 atoms): 18 s on one H200.", "RPBE single point, with a search for lower electronic states, in the DFT code (156 atoms): 21 s on one H200.", "r²SCAN relaxations of forms, paths and saddles in the DFT code, 5 runs (127 atoms): 283 to 908 s each on 8 vCPUs (AMD EPYC 9755).", "r²SCAN single point, with a search for lower electronic states, in the DFT code (128 atoms): 207 s on 16 vCPUs (AMD EPYC).", "PBEsol single point, with a search for lower electronic states, in the DFT code (128 atoms): 87 s on 16 vCPUs (AMD EPYC).", "RPBE single point, with a search for lower electronic states, in the DFT code (128 atoms): 80 s on 16 vCPUs (AMD EPYC)."]}